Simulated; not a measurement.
{"formula": "IrTe6I3", "space_group": "R-3c", "property": "effective masses", "method": {"name": "r²SCAN+rVV10 without spin–orbit coupling or phonons, as the bare bands' conductivity masses, averaged over each edge's carriers at 300 K", "program": "The DFT code and BoltzTraP2 26.3.1", "known_error": "In our tests against HSE06 with spin–orbit coupling, r²SCAN's mean masses were 8% off for the electrons of 12 semiconductors and 13% off for the holes of nine, which were mostly too light."}, "notes": ["A carrier's mass is the harmonic mean over directions.", "The distance to the next band is the least at one k-point, among the states within 0.1 eV of the edge.", "Spin–orbit coupling on its heavy atoms can change the masses markedly.", "Coordinates of k are in the reciprocal axes of the conventional cell.", "The remaining notes are on the crystal's structure and ground state.", "Without spin–orbit coupling, a narrow gap in r²SCAN+rVV10 of a compound of Sb, Te, Hg or Tl can be too wide as well as too narrow.", "With spin–orbit coupling a gap in r²SCAN+rVV10 is usually too narrow, so it needn't be nearer the real one than the gap without."], "caution": "The crystal's structure or ground state is in some doubt; see the notes after the results.", "values": {"electron_mass_mₑ": 0.29, "electron_masses_by_direction_mₑ": {"in the ab plane": 0.46, "along c": 0.17}, "electron_density_of_states_mass_mₑ": 0.67, "effective_density_of_conduction_states_at_300_K_per_cm3": 1.4e+19, "conduction_bottom_at": "zone-boundary point k = (0.5, 0.5, 0)", "distance_to_the_next_conduction_band_eV": 0.38, "hole_mass_mₑ": 0.45, "hole_masses_by_direction_mₑ": {"in the ab plane": 0.86, "along c": 0.23}, "hole_density_of_states_mass_mₑ": 2.2, "effective_density_of_valence_states_at_300_K_per_cm3": 7.9e+19, "valence_top_at": "zone-boundary point k = (0.5, 0.5, 0)", "distance_to_the_next_valence_band_eV": 0.0}, "structure": {"cell": {"a": 15.447, "c": 10}, "sites": [["Ir", "6a", 0, 0, 0.25], ["Te", "36f", 0.0684, 0.1632, 0.0959], ["I", "18e", 0.7309, 0, 0.25]], "relaxed_in": "r²SCAN+rVV10", "starting_structure": "a calculated one from the Materials Project"}, "ground_state": {"method": "r²SCAN+rVV10", "program": "dft", "energy_above_hull_meV_per_atom": 0, "magnetic_order": "none"}, "notes_on_the_results": {"notes": ["The remaining notes are on the crystal's structure and ground state.", "The ground state's band edges weren't searched for again with spin–orbit coupling, so its gap with that may be too wide."]}, "run_times": {"this_property": ["r²SCAN+rVV10 single point with band energies, 6 runs (20 atoms, 32 k-points): from 15 s (bands at 17 k-points) to 96 s (bands at 252 k-points) on 16 vCPUs (AMD EPYC), summing to 7.0 min.", "BoltzTraP2, band interpolation and Boltzmann transport (20 atoms, 8 bands, 603 irreducible k-points): 10 s on 4 vCPUs (Intel Xeon).", "Together these used 1.9 vCPU-hours."]}}